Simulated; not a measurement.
{"formula": "Co4MnS8", "space_group": "C2/m", "property": "magnetocrystalline anisotropy and orbital moments", "method": {"name": "r²SCAN with spin–orbit coupling, in the projected form, by second variation, summed by tetrahedra", "program": "dft", "known_error": "On 20 ferromagnetic metals in our tests, given their measured structures and orders, it had the measured easy direction for 16 and the anisotropy constant within a factor of two for 10, but another order can reverse its sign. r²SCAN has no unique form for spins that can tilt. On 60 random magnets with small cells, in the DFT code but with smearing, older PAW data and coarser k-meshes, the spin–orbit part in its multicollinear form, which we trust less, differed from the projected form's by a median of 21%, and had the other sign for 6. In the projected form, second variation came within 10% of self-consistent runs for 56 of the 58 of those that had both."}, "notes": ["The anisotropy is for 0 K, and includes the dipolar energy. We haven't tested the orbital moments against measurements.", "An element's sites are numbered as they come in the structure.", "The remaining notes are on the crystal's structure and ground state.", "Without a U, r²SCAN can turn an insulating sulfide or selenide with moments into a metal, as r²SCAN did GaV₄S₈ in our tests, though most such metals had no gap in HSE06 either.", "r²SCAN can give a metal moments that are too large, or that the real one lacks, and can choose the wrong order."], "structure": {"cell": {"a": 10.463, "b": 6.701, "c": 7.741, "beta": 131.69}, "sites": [["Co", "4g", 0, 0.2632, 0], ["Co", "4i", 0.2646, 0, 0.5073], ["Mn", "2c", 0, 0, 0.5], ["S", "4i", 0.0222, 0, 0.8284], ["S", "4i", 0.4674, 0, 0.1654], ["S", "8j", 0.2228, 0.2457, 0.6696]], "relaxed_in": "r²SCAN", "starting_structure": "a calculated one from the Alexandria database"}, "values": {"anisotropy_constant_MJ_per_m3": 0.076, "anisotropy_energy_meV_per_magnetic_atom": 0.096, "easy_axis": "b", "hard_axis": "[1 0 0.51]", "direction_is_clear_of_the_k_point_error": true, "spin_magnetisation_T": 0.19, "orbital_moments_μB": {"spins along b": {"Mn": 0.009, "S2": 0.002}, "spins along [0.28 0 1]": {"Mn": 0.009, "S2": 0.003}}}, "ground_state": {"method": "r²SCAN", "program": "dft", "energy_above_hull_meV_per_atom": 57, "magnetic_order": "ferromagnetic"}, "notes_on_the_results": {"notes": ["Spin–orbit coupling is added to the collinear state by second variation. In r²SCAN the spin moments within atomic spheres are Co1 0.05, Co2 0.08, Mn 3.46, S1 −0.08, S2 −0.07, S3 −0.05 μB.", "The easiest direction is b. Spins along [0.28 0 1] cost 0.096 meV per magnetic atom more, and along [1 0 0.51], the hardest, 0.294. The barrier between the first two is K = 0.076 MJ/m³, to within about 0.017 from the k-points and how they are summed.", "In meV per magnetic atom, the energy along [0.28 0 1] less that along b is made of +0.086 from spin–orbit coupling in second variation with smearing, +0.006 from removing the smearing and +0.004 from the dipolar fields between the atoms (without a sample's shape). Half the change in each element's spin–orbit energy is Co +0.022, Mn +0.026, S +0.034. That splits what two elements cause together equally between them, and would add up to the first part if second order were exact.", "Orbital moments are means over a site's atoms, projected on orthogonalised (Löwdin) atomic orbitals, in second variation, and positive where parallel to the atom's spin.", "The anisotropy field 2|K|/M would be 1.01 T and the hardness 1.63, but no field, magnetic hardness or energy product is given as a value where μ₀M is under 0.2 T.", "The dipolar part is summed over the spin density of the run without spin–orbit coupling. It leaves out each atom's field on itself, taking an atom to be all the points that lie nearest to it. With touching spheres as the atoms, it would be +0.005 meV per magnetic atom, in place of +0.004.", "In its projected form, r²SCAN sees the spin density only along the direction that is being tested, so a tilt of the spins away from that direction has no exchange field.", "The finest k-mesh has 1,728 points. The directions' energies are summed on it by tetrahedra, which have no smearing but converge more slowly with the k-mesh. The density, the spin and orbital moments and the elements' shares have a Gaussian smearing of 0.1 eV. The PAW data and the cutoff, of 561 eV, are the defaults of the DFT code."]}, "run_times": {"this_property": ["r²SCAN single point (13 atoms, 6×6×6 k-mesh, spin-polarised): 59 s on 8 vCPUs (Intel Xeon).", "NumPy and SciPy, dipolar sum over the spin density: 11 s on 8 vCPUs (Intel Xeon).", "r²SCAN single point with force-theorem magnetic anisotropy, continued from the converged state (13 atoms, 6×6×6 k-mesh, 12×12×12 k-mesh for the non-self-consistent bands, spin-polarised): 10 min on 8 vCPUs (Intel Xeon).", "Together these used 90 vCPU-minutes."]}}